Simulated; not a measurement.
{"formula": "Ta3N5", "space_group": "Cmcm", "property": "optical phonons", "units": {"highest phonon at Γ without LO–TO splitting": "cm⁻¹", "highest phonon at Γ with LO–TO splitting": "cm⁻¹", "TO phonon at Γ": "cm⁻¹", "LO phonon at Γ": "cm⁻¹"}, "notes": ["The starting structure is a measured one from the Crystallography Open Database, with 16 atoms in the primitive cell.", "A method without structure_from relaxed the crystal itself. Its time sums all of its runs on this crystal, with any search of magnetic orders. A method with structure_from starts from that ground state, whose runs its time leaves out, and so does one with relaxed_again_from, which then relaxes the crystal by its own method. Runs on elements and free atoms, which many crystals share, are mostly left out too. Machines differ, so like runs' times can differ severalfold. K-points are counted before symmetry."], "notes_on_several_methods": [{"methods": ["B3LYP", "HSE06", "HSE06+D3", "HSEsol", "PBE0", "r²SCAN0", "r²SCANh"], "note": "The force constants come from a coarser k-mesh than usual, and are corrected by the change that r²SCAN shows between the two."}, {"methods": ["B3LYP in our DFT code, on the structure from B3LYP", "HSE06 in our DFT code, on the structure from HSE06", "HSE06+D3 in our DFT code, on the structure from HSE06+D3", "HSEsol in our DFT code, on the structure from HSEsol", "PBE0 in our DFT code, on the structure from PBE0", "r²SCAN0 in our DFT code, on the structure from r²SCAN0", "r²SCANh in our DFT code, on the structure from r²SCANh"], "note": "Those differ slightly, which adds to the error of any difference between the runs, and can by itself fail a check."}], "caution": "Some of these results are doubtful; see the notes after them.", "calculated": {"learned potentials": [{"method": "PET-MAD, harmonic, on a structure that the potential relaxed and DFT didn't", "program": "the learned potential PET-MAD", "relaxed_again_from": "r²SCAN", "calculation": "harmonic phonons in a learned potential", "values": {"highest phonon at Γ without LO–TO splitting": 859}, "vCPU_hours": 0.039, "longest_run": "phonopy, phonon spectrum and thermal properties from given force constants (16 atoms): 2 s on 4 vCPUs (Intel Xeon)"}, {"method": "PET-OMAD, harmonic, on a structure that the potential relaxed and DFT didn't", "program": "the learned potential PET-OMAD", "relaxed_again_from": "r²SCAN", "calculation": "harmonic phonons in a learned potential", "values": {"highest phonon at Γ without LO–TO splitting": 883}, "vCPU_hours": 0.026, "longest_run": "phonopy, phonon spectrum and thermal properties from given force constants (16 atoms): 2 s on 4 vCPUs (Intel Xeon)"}, {"method": "PET-OMat, harmonic, on a structure that the potential relaxed and DFT didn't", "program": "the learned potential PET-OMat", "relaxed_again_from": "r²SCAN", "calculation": "harmonic phonons in a learned potential", "values": {"highest phonon at Γ without LO–TO splitting": 875}, "vCPU_hours": 0.026, "longest_run": "phonopy, phonon spectrum and thermal properties from given force constants (16 atoms): 2 s on 4 vCPUs (Intel Xeon)"}], "the local density approximation": [{"method": "LDA", "program": "our DFT code", "structure_from": "LDA", "calculation": "lattice dynamics at Γ", "values": {"highest phonon at Γ without LO–TO splitting": 899}, "vCPU_hours": 0.25, "longest_run": "Our DFT code, LDA DFPT Γ-point phonons with their ground state (16 atoms, 108 k-points): 56 s on 16 vCPUs (AMD EPYC)"}, {"method": "LDA", "program": "our DFT code", "structure_from": "LDA", "calculation": "the dielectric response", "qualified_as": {"TO phonon at Γ": "the highest polar mode's", "LO phonon at Γ": "the highest of several in any direction"}, "caution": "Some of these results are doubtful; see the notes after them.", "values": {"highest phonon at Γ with LO–TO splitting": 949, "TO phonon at Γ": 856, "LO phonon at Γ": 949}, "vCPU_hours": 0.47, "longest_run": "Our DFT code, LDA DFPT Γ-point phonons, permittivity and Born charges with their ground state (16 atoms, 108 k-points, 750-point k-mesh for the density and further k-points of its own for the field's response): 1.8 min on 16 vCPUs (Intel Xeon)", "notes_on_the_results": {"notes": ["In LDA, whose gaps are usually too narrow, the least direct gap is only 1.38 eV, so ε∞, which screens the LO–TO splitting, may be too large."]}}], "GGAs": [{"method": "AM05", "program": "VASP 6.6.1", "structure_from": "AM05", "calculation": "lattice dynamics at Γ", "values": {"highest phonon at Γ without LO–TO splitting": 884}}, {"method": "BLYP", "program": "our DFT code", "structure_from": "BLYP", "calculation": "lattice dynamics at Γ", "values": {"highest phonon at Γ without LO–TO splitting": 845}, "vCPU_hours": 0.31, "longest_run": "Our DFT code, BLYP DFPT Γ-point phonons with their ground state (16 atoms, 108 k-points): 69 s on 16 vCPUs (AMD EPYC)"}, {"method": "BLYP", "program": "our DFT code", "structure_from": "BLYP", "calculation": "the dielectric response", "qualified_as": {"TO phonon at Γ": "the highest polar mode's", "LO phonon at Γ": "the highest of several in any direction"}, "values": {"highest phonon at Γ with LO–TO splitting": 897, "TO phonon at Γ": 803, "LO phonon at Γ": 897}, "vCPU_hours": 0.19, "longest_run": "Our DFT code, BLYP DFPT Γ-point phonons, permittivity and Born charges with their ground state (16 atoms, 80 k-points, further k-points of its own for the field's response): 42 s on 16 vCPUs (AMD EPYC)"}, {"method": "PBE", "program": "our DFT code", "structure_from": "PBE", "calculation": "lattice dynamics at Γ", "values": {"highest phonon at Γ without LO–TO splitting": 865}, "vCPU_hours": 0.39, "longest_run": "Our DFT code, PBE DFPT Γ-point phonons with their ground state (16 atoms, 108 k-points): 88 s on 16 vCPUs (AMD EPYC)"}, {"method": "PBE", "program": "our DFT code", "structure_from": "PBE", "calculation": "the dielectric response", "qualified_as": {"TO phonon at Γ": "the highest polar mode's", "LO phonon at Γ": "the highest of several in any direction"}, "caution": "Some of these results are doubtful; see the notes after them.", "values": {"highest phonon at Γ with LO–TO splitting": 917, "TO phonon at Γ": 822, "LO phonon at Γ": 917}, "vCPU_hours": 1.1, "longest_run": "Our DFT code, PBE DFPT Γ-point phonons, permittivity and Born charges with their ground state (16 atoms, 108 k-points, 864-point k-mesh for the field's response in a reduced basis): 4.0 min on 16 vCPUs (Intel Xeon)", "notes_on_the_results": {"notes": ["In PBE, whose gaps are usually too narrow, the least direct gap is only 1.48 eV, so ε∞, which screens the LO–TO splitting, may be too large."]}}, {"method": "PBEsol", "program": "our DFT code", "structure_from": "PBEsol", "calculation": "lattice dynamics at Γ", "values": {"highest phonon at Γ without LO–TO splitting": 884}, "vCPU_hours": 0.29, "longest_run": "Our DFT code, PBEsol DFPT Γ-point phonons with their ground state (16 atoms, 108 k-points): 65 s on 16 vCPUs (AMD EPYC)"}, {"method": "PBEsol", "program": "our DFT code", "structure_from": "PBEsol", "calculation": "the dielectric response", "qualified_as": {"TO phonon at Γ": "the highest polar mode's", "LO phonon at Γ": "the highest of several in any direction"}, "caution": "Some of these results are doubtful; see the notes after them.", "values": {"highest phonon at Γ with LO–TO splitting": 934, "TO phonon at Γ": 840, "LO phonon at Γ": 934}, "vCPU_hours": 0.2, "longest_run": "Our DFT code, PBEsol DFPT Γ-point phonons, permittivity and Born charges with their ground state (16 atoms, 108 k-points, 108-point k-mesh for the density and further k-points of its own for the field's response): 44 s on 16 vCPUs (AMD EPYC)", "notes_on_the_results": {"notes": ["In PBEsol, whose gaps are usually too narrow, the least direct gap is only 1.41 eV, so ε∞, which screens the LO–TO splitting, may be too large."]}}, {"method": "PBEsol, harmonic, on the crystal relaxed again in that", "program": "our DFT code", "relaxed_again_from": "r²SCAN", "calculation": "harmonic phonons", "values": {"highest phonon at Γ without LO–TO splitting": 884, "highest phonon at Γ with LO–TO splitting": 935}, "vCPU_hours": 5.9, "longest_run": "Our DFT code, PBEsol DFPT permittivity and Born charges with their ground state (16 atoms, 450 k-points, 2,912-point k-mesh for the field's response in a reduced basis): 3.8 min on 16 vCPUs (AMD EPYC)"}, {"method": "revPBE", "program": "our DFT code", "structure_from": "revPBE", "calculation": "lattice dynamics at Γ", "values": {"highest phonon at Γ without LO–TO splitting": 855}, "vCPU_hours": 0.8, "longest_run": "Our DFT code, revPBE DFPT Γ-point phonons with their ground state (16 atoms, 80 k-points): 3.0 min on 16 vCPUs (AMD EPYC)"}, {"method": "revPBE", "program": "our DFT code", "structure_from": "revPBE", "calculation": "the dielectric response", "qualified_as": {"TO phonon at Γ": "the highest polar mode's", "LO phonon at Γ": "the highest of several in any direction"}, "values": {"highest phonon at Γ with LO–TO splitting": 907, "TO phonon at Γ": 811, "LO phonon at Γ": 907}, "vCPU_hours": 0.45, "longest_run": "Our DFT code, revPBE DFPT Γ-point phonons, permittivity and Born charges with their ground state (16 atoms, 80 k-points, 605-point k-mesh for the density and further k-points of its own for the field's response): 1.7 min on 16 vCPUs (Intel Xeon)"}, {"method": "RPBE", "program": "our DFT code", "structure_from": "RPBE", "calculation": "lattice dynamics at Γ", "values": {"highest phonon at Γ without LO–TO splitting": 851}, "vCPU_hours": 0.23, "longest_run": "Our DFT code, RPBE DFPT Γ-point phonons with their ground state (16 atoms, 80 k-points): 52 s on 16 vCPUs (AMD EPYC)"}, {"method": "RPBE", "program": "our DFT code", "structure_from": "RPBE", "calculation": "the dielectric response", "qualified_as": {"TO phonon at Γ": "the highest polar mode's", "LO phonon at Γ": "the highest of several in any direction"}, "values": {"highest phonon at Γ with LO–TO splitting": 903, "TO phonon at Γ": 808, "LO phonon at Γ": 903}, "vCPU_hours": 0.3, "longest_run": "Our DFT code, RPBE DFPT Γ-point phonons, permittivity and Born charges with their ground state (16 atoms, 80 k-points, 605-point k-mesh for the density and further k-points of its own for the field's response): 67 s on 16 vCPUs (AMD EPYC)"}], "GGAs with dispersion forces": [{"method": "BEEF-vdW", "program": "VASP 6.6.1", "structure_from": "BEEF-vdW", "calculation": "lattice dynamics at Γ", "values": {"highest phonon at Γ without LO–TO splitting": 865}}, {"method": "optB86b-vdW", "program": "VASP 6.6.1", "structure_from": "optB86b-vdW", "calculation": "lattice dynamics at Γ", "values": {"highest phonon at Γ without LO–TO splitting": 881}}, {"method": "optB88-vdW", "program": "VASP 6.6.1", "structure_from": "optB88-vdW", "calculation": "lattice dynamics at Γ", "values": {"highest phonon at Γ without LO–TO splitting": 875}}, {"method": "PBE+D3", "program": "our DFT code", "structure_from": "PBE+D3", "calculation": "lattice dynamics at Γ", "values": {"highest phonon at Γ without LO–TO splitting": 885}, "vCPU_hours": 0.81, "longest_run": "Our DFT code, PBE+D3 DFPT Γ-point phonons with their ground state (16 atoms, 108 k-points): 3.0 min on 16 vCPUs (Intel Xeon)"}, {"method": "PBE+D3", "program": "our DFT code", "structure_from": "PBE+D3", "calculation": "the dielectric response", "qualified_as": {"TO phonon at Γ": "the highest polar mode's", "LO phonon at Γ": "the highest of several in any direction"}, "caution": "Some of these results are doubtful; see the notes after them.", "values": {"highest phonon at Γ with LO–TO splitting": 937, "TO phonon at Γ": 841, "LO phonon at Γ": 937}, "vCPU_hours": 1.2, "longest_run": "Our DFT code, PBE+D3 DFPT Γ-point phonons, permittivity and Born charges with their ground state (16 atoms, 108 k-points, 864-point k-mesh for the field's response in a reduced basis): 4.6 min on 16 vCPUs (AMD EPYC)", "notes_on_the_results": {"notes": ["In PBE+D3, whose gaps are usually too narrow, the least direct gap is only 1.49 eV, so ε∞, which screens the LO–TO splitting, may be too large."]}}, {"method": "rev-vdW-DF2", "program": "VASP 6.6.1", "structure_from": "rev-vdW-DF2", "calculation": "lattice dynamics at Γ", "values": {"highest phonon at Γ without LO–TO splitting": 879}}, {"method": "revPBE+D3", "program": "our DFT code", "structure_from": "revPBE+D3", "calculation": "lattice dynamics at Γ", "values": {"highest phonon at Γ without LO–TO splitting": 893}, "vCPU_hours": 0.58, "longest_run": "Our DFT code, revPBE+D3 DFPT Γ-point phonons with their ground state (16 atoms, 80 k-points): 2.2 min on 16 vCPUs (Intel Xeon)"}, {"method": "revPBE+D3", "program": "our DFT code", "structure_from": "revPBE+D3", "calculation": "the dielectric response", "qualified_as": {"TO phonon at Γ": "the highest polar mode's", "LO phonon at Γ": "the highest of several in any direction"}, "values": {"highest phonon at Γ with LO–TO splitting": 947, "TO phonon at Γ": 850, "LO phonon at Γ": 947}, "vCPU_hours": 0.42, "longest_run": "Our DFT code, revPBE+D3 DFPT Γ-point phonons, permittivity and Born charges with their ground state (16 atoms, 80 k-points, 605-point k-mesh for the density and further k-points of its own for the field's response): 95 s on 16 vCPUs (Intel Xeon)"}, {"method": "rVV10", "program": "VASP 6.6.1", "structure_from": "rVV10", "calculation": "lattice dynamics at Γ", "values": {"highest phonon at Γ without LO–TO splitting": 863}}, {"method": "vdW-DF-cx", "program": "VASP 6.6.1", "structure_from": "vdW-DF-cx", "calculation": "lattice dynamics at Γ", "values": {"highest phonon at Γ without LO–TO splitting": 885}}, {"method": "vdW-DF2", "program": "VASP 6.6.1", "structure_from": "vdW-DF2", "calculation": "lattice dynamics at Γ", "values": {"highest phonon at Γ without LO–TO splitting": 839}}, {"method": "vdW-DF3-opt2", "program": "VASP 6.6.1", "structure_from": "vdW-DF3-opt2", "calculation": "lattice dynamics at Γ", "values": {"highest phonon at Γ without LO–TO splitting": 882}}], "meta-GGAs": [{"method": "LAK", "program": "VASP 6.6.1", "structure_from": "LAK", "calculation": "lattice dynamics at Γ", "values": {"highest phonon at Γ without LO–TO splitting": 897}}, {"method": "MS2", "program": "VASP 6.6.1", "structure_from": "MS2", "calculation": "lattice dynamics at Γ", "values": {"highest phonon at Γ without LO–TO splitting": 898}}, {"method": "OFR2", "program": "VASP 6.6.1", "structure_from": "OFR2", "calculation": "lattice dynamics at Γ", "values": {"highest phonon at Γ without LO–TO splitting": 886}}, {"method": "revTPSS", "program": "VASP 6.6.1", "structure_from": "revTPSS", "calculation": "lattice dynamics at Γ", "values": {"highest phonon at Γ without LO–TO splitting": 881}}, {"method": "r²SCAN", "program": "our DFT code", "structure_from": "r²SCAN", "calculation": "lattice dynamics at Γ", "values": {"highest phonon at Γ without LO–TO splitting": 897}, "vCPU_hours": 0.73, "longest_run": "Our DFT code, r²SCAN DFPT Γ-point phonons with their ground state (16 atoms, 80 k-points): 2.7 min on 16 vCPUs (AMD EPYC)"}, {"method": "r²SCAN", "program": "our DFT code", "structure_from": "r²SCAN", "calculation": "the dielectric response", "qualified_as": {"TO phonon at Γ": "the highest polar mode's", "LO phonon at Γ": "the highest of several in any direction"}, "values": {"highest phonon at Γ with LO–TO splitting": 954, "TO phonon at Γ": 853, "LO phonon at Γ": 954}, "vCPU_hours": 0.26, "longest_run": "Our DFT code, r²SCAN DFPT Γ-point phonons, permittivity and Born charges with their ground state (16 atoms, 80 k-points, further k-points of its own for the field's response): 58 s on 16 vCPUs (Intel Xeon)"}, {"method": "r²SCAN", "program": "VASP 6.6.1", "structure_from": "r²SCAN", "calculation": "the dielectric response", "qualified_as": {"TO phonon at Γ": "the highest polar mode's", "LO phonon at Γ": "the highest of several in any direction"}, "notes": ["The repeat took the electronic permittivity from our DFT code, so it doesn't test that."], "values": {"highest phonon at Γ with LO–TO splitting": 962, "TO phonon at Γ": 859, "LO phonon at Γ": 962}}, {"method": "r²SCAN+D3", "program": "our DFT code", "structure_from": "r²SCAN+D3", "calculation": "lattice dynamics at Γ", "values": {"highest phonon at Γ without LO–TO splitting": 906}, "vCPU_hours": 1.1, "longest_run": "Our DFT code, r²SCAN+D3 DFPT Γ-point phonons with their ground state (16 atoms, 80 k-points): 4.0 min on 16 vCPUs (Intel Xeon)"}, {"method": "r²SCAN+D3", "program": "our DFT code", "structure_from": "r²SCAN+D3", "calculation": "the dielectric response", "qualified_as": {"TO phonon at Γ": "the highest polar mode's", "LO phonon at Γ": "the highest of several in any direction"}, "values": {"highest phonon at Γ with LO–TO splitting": 964, "TO phonon at Γ": 862, "LO phonon at Γ": 964}, "vCPU_hours": 0.44, "longest_run": "Our DFT code, r²SCAN+D3 DFPT Γ-point phonons, permittivity and Born charges with their ground state (16 atoms, 80 k-points, further k-points of its own for the field's response): 1.7 min on 16 vCPUs (Intel Xeon)"}, {"method": "r²SCAN+D4", "program": "our DFT code", "structure_from": "r²SCAN+D4", "calculation": "lattice dynamics at Γ", "values": {"highest phonon at Γ without LO–TO splitting": 904}, "vCPU_hours": 0.53, "longest_run": "Our DFT code, r²SCAN+D4 finite-difference Γ-point phonons with their ground state (16 atoms, 80 k-points): 2.0 min on 16 vCPUs (AMD EPYC)"}, {"method": "r²SCAN+D4", "program": "our DFT code", "structure_from": "r²SCAN+D4", "calculation": "the dielectric response", "qualified_as": {"TO phonon at Γ": "the highest polar mode's", "LO phonon at Γ": "the highest of several in any direction"}, "values": {"highest phonon at Γ with LO–TO splitting": 961, "TO phonon at Γ": 860, "LO phonon at Γ": 961}, "vCPU_hours": 0.5, "longest_run": "Our DFT code, r²SCAN+D4 finite-difference Γ-point phonons with their ground state (16 atoms, 80 k-points): 80 s on 16 vCPUs (Intel Xeon)"}, {"method": "r²SCAN+rVV10", "program": "our DFT code", "structure_from": "r²SCAN+rVV10", "calculation": "lattice dynamics at Γ", "values": {"highest phonon at Γ without LO–TO splitting": 905}, "vCPU_hours": 1.4, "longest_run": "Our DFT code, r²SCAN+rVV10 finite-difference Γ-point phonons with their ground state (16 atoms, 80 k-points): 5.3 min on 16 vCPUs (Intel Xeon)"}, {"method": "r²SCAN+rVV10", "program": "our DFT code", "structure_from": "r²SCAN+rVV10", "calculation": "the dielectric response", "qualified_as": {"TO phonon at Γ": "the highest polar mode's", "LO phonon at Γ": "the highest of several in any direction"}, "values": {"highest phonon at Γ with LO–TO splitting": 962, "TO phonon at Γ": 860, "LO phonon at Γ": 962}, "vCPU_hours": 0.55, "longest_run": "Our DFT code, r²SCAN+rVV10 finite-difference Γ-point phonons with their ground state (16 atoms, 80 k-points): 1.8 min on 16 vCPUs (AMD EPYC)"}, {"method": "r²SCAN, harmonic", "program": "our DFT code", "structure_from": "r²SCAN", "calculation": "harmonic phonons", "values": {"highest phonon at Γ without LO–TO splitting": 898, "highest phonon at Γ with LO–TO splitting": 954}, "vCPU_hours": 6.7, "longest_run": "Our DFT code, r²SCAN DFPT permittivity and Born charges with their ground state (16 atoms, 80 k-points, 448-point k-mesh for the field's response in a reduced basis): 2.2 min on 16 vCPUs (AMD EPYC)"}, {"method": "r²SCAN-L", "program": "VASP 6.6.1", "structure_from": "r²SCAN-L", "calculation": "lattice dynamics at Γ", "values": {"highest phonon at Γ without LO–TO splitting": 882}}, {"method": "SCAN", "program": "VASP 6.6.1", "structure_from": "SCAN", "calculation": "lattice dynamics at Γ", "values": {"highest phonon at Γ without LO–TO splitting": 901}}], "hybrid functionals": [{"method": "B3LYP", "program": "our DFT code", "structure_from": "B3LYP", "calculation": "lattice dynamics at Γ", "values": {"highest phonon at Γ without LO–TO splitting": 890}, "vCPU_hours": 4.9, "longest_run": "Our DFT code, B3LYP DFPT Γ-point phonons with their ground state (16 atoms, 24 k-points): 15 min on 16 vCPUs (Intel Xeon)"}, {"method": "B3LYP", "program": "our DFT code", "structure_from": "B3LYP", "calculation": "the dielectric response", "qualified_as": {"TO phonon at Γ": "the highest polar mode's", "LO phonon at Γ": "the highest of several in any direction"}, "values": {"highest phonon at Γ with LO–TO splitting": 957, "TO phonon at Γ": 848, "LO phonon at Γ": 957}, "vCPU_hours": 10, "longest_run": "Our DFT code, B3LYP DFPT Γ-point phonons with their ground state (16 atoms, 24 k-points): 13 min on 16 vCPUs (Intel Xeon)"}, {"method": "HSE06", "program": "our DFT code", "structure_from": "HSE06", "calculation": "lattice dynamics at Γ", "values": {"highest phonon at Γ without LO–TO splitting": 911}, "vCPU_hours": 2.9, "longest_run": "Our DFT code, HSE06 DFPT Γ-point phonons with their ground state (16 atoms, 24 k-points): 7.8 min on 16 vCPUs (AMD EPYC)"}, {"method": "HSE06", "program": "our DFT code", "structure_from": "HSE06", "calculation": "the dielectric response", "qualified_as": {"TO phonon at Γ": "the highest polar mode's", "LO phonon at Γ": "the highest of several in any direction"}, "values": {"highest phonon at Γ with LO–TO splitting": 979, "TO phonon at Γ": 868, "LO phonon at Γ": 979}, "vCPU_hours": 11, "longest_run": "Our DFT code, HSE06 DFPT permittivity and Born charges with their ground state (16 atoms, 96 k-points): 15 min on 32 vCPUs (AMD EPYC)"}, {"method": "HSE06+D3", "program": "our DFT code", "structure_from": "HSE06+D3", "calculation": "lattice dynamics at Γ", "values": {"highest phonon at Γ without LO–TO splitting": 936}, "vCPU_hours": 3.6, "longest_run": "Our DFT code, HSE06+D3 DFPT Γ-point phonons with their ground state (16 atoms, 24 k-points): 10 min on 16 vCPUs (AMD EPYC)"}, {"method": "HSE06+D3", "program": "our DFT code", "structure_from": "HSE06+D3", "calculation": "the dielectric response", "qualified_as": {"TO phonon at Γ": "the highest polar mode's", "LO phonon at Γ": "the highest of several in any direction"}, "values": {"highest phonon at Γ with LO–TO splitting": 1005, "TO phonon at Γ": 893, "LO phonon at Γ": 1005}, "vCPU_hours": 17, "longest_run": "Our DFT code, HSE06 DFPT permittivity and Born charges with their ground state (16 atoms, 96 k-points): 23 min on 32 vCPUs (AMD EPYC)"}, {"method": "HSEsol", "program": "our DFT code", "structure_from": "HSEsol", "calculation": "lattice dynamics at Γ", "values": {"highest phonon at Γ without LO–TO splitting": 924}, "vCPU_hours": 3.6, "longest_run": "Our DFT code, HSEsol DFPT Γ-point phonons with their ground state (16 atoms, 24 k-points): 7.7 min on 16 vCPUs (AMD EPYC)"}, {"method": "HSEsol", "program": "our DFT code", "structure_from": "HSEsol", "calculation": "the dielectric response", "qualified_as": {"TO phonon at Γ": "the highest polar mode's", "LO phonon at Γ": "the highest of several in any direction"}, "values": {"highest phonon at Γ with LO–TO splitting": 990, "TO phonon at Γ": 881, "LO phonon at Γ": 990}, "vCPU_hours": 12, "longest_run": "Our DFT code, HSEsol DFPT permittivity and Born charges with their ground state (16 atoms, 96 k-points): 15 min on 32 vCPUs (AMD EPYC)"}, {"method": "PBE0", "program": "our DFT code", "structure_from": "PBE0", "calculation": "lattice dynamics at Γ", "values": {"highest phonon at Γ without LO–TO splitting": 913}, "vCPU_hours": 2.8, "longest_run": "Our DFT code, PBE0 DFPT Γ-point phonons with their ground state (16 atoms, 24 k-points): 7.9 min on 16 vCPUs (AMD EPYC)"}, {"method": "PBE0", "program": "our DFT code", "structure_from": "PBE0", "calculation": "the dielectric response", "qualified_as": {"TO phonon at Γ": "the highest polar mode's", "LO phonon at Γ": "the highest of several in any direction"}, "values": {"highest phonon at Γ with LO–TO splitting": 982, "TO phonon at Γ": 870, "LO phonon at Γ": 982}, "vCPU_hours": 9.4, "longest_run": "Our DFT code, PBE0 DFPT Γ-point phonons with their ground state (16 atoms, 24 k-points): 12 min on 16 vCPUs (Intel Xeon)"}, {"method": "r²SCAN0", "program": "our DFT code", "structure_from": "r²SCAN0", "calculation": "lattice dynamics at Γ", "values": {"highest phonon at Γ without LO–TO splitting": 930}, "vCPU_hours": 3.1, "longest_run": "Our DFT code, r²SCAN0 DFPT Γ-point phonons with their ground state (16 atoms, 24 k-points): 8.7 min on 16 vCPUs (AMD EPYC)"}, {"method": "r²SCAN0", "program": "our DFT code", "structure_from": "r²SCAN0", "calculation": "the dielectric response", "qualified_as": {"TO phonon at Γ": "the highest polar mode's", "LO phonon at Γ": "the highest of several in any direction"}, "caution": "Some of these results are doubtful; see the notes after them.", "values": {"highest phonon at Γ with LO–TO splitting": 1000, "TO phonon at Γ": 887, "LO phonon at Γ": 1000}, "vCPU_hours": 4.8, "longest_run": "Our DFT code, r²SCAN0 DFPT Γ-point phonons with their ground state (16 atoms, 24 k-points): 9.6 min on 16 vCPUs (AMD EPYC)", "notes_on_the_results": {"notes": ["The field's k-mesh was a little too coarse. So the response is corrected by two thirds of the change that r²SCAN shows from that mesh to a converged one, since HSE06's electronic permittivity changed by about that share in our tests."]}}, {"method": "r²SCANh", "program": "our DFT code", "structure_from": "r²SCANh", "calculation": "lattice dynamics at Γ", "values": {"highest phonon at Γ without LO–TO splitting": 911}, "vCPU_hours": 3.0, "longest_run": "Our DFT code, r²SCANh DFPT Γ-point phonons with their ground state (16 atoms, 24 k-points): 8.0 min on 16 vCPUs (AMD EPYC)"}, {"method": "r²SCANh", "program": "our DFT code", "structure_from": "r²SCANh", "calculation": "the dielectric response", "qualified_as": {"TO phonon at Γ": "the highest polar mode's", "LO phonon at Γ": "the highest of several in any direction"}, "caution": "Some of these results are doubtful; see the notes after them.", "values": {"highest phonon at Γ with LO–TO splitting": 975, "TO phonon at Γ": 867, "LO phonon at Γ": 975}, "vCPU_hours": 4.9, "longest_run": "Our DFT code, r²SCANh DFPT Γ-point phonons with their ground state (16 atoms, 24 k-points): 12 min on 16 vCPUs (AMD EPYC)", "notes_on_the_results": {"notes": ["The field's k-mesh was a little too coarse. So the response is corrected by two thirds of the change that r²SCAN shows from that mesh to a converged one, since HSE06's electronic permittivity changed by about that share in our tests."]}}]}, "notes_on_the_results": {"notes_on_several_methods": [{"methods": ["LDA in our DFT code, on the structure from LDA", "BLYP in our DFT code, on the structure from BLYP", "PBE in our DFT code, on the structure from PBE", "PBEsol in our DFT code, on the structure from PBEsol", "revPBE in our DFT code, on the structure from revPBE", "RPBE in our DFT code, on the structure from RPBE", "PBE+D3 in our DFT code, on the structure from PBE+D3", "revPBE+D3 in our DFT code, on the structure from revPBE+D3", "r²SCAN in our DFT code, on the structure from r²SCAN", "r²SCAN+D3 in our DFT code, on the structure from r²SCAN+D3"], "note": "The k-mesh may be coarse for the vibrations. It wasn't refined further, since a small error in their forces would change the static permittivity by under 4%."}]}}